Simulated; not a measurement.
{"formula": "BaAu2BiSb", "space_group": "P4/nmm", "property": "Mössbauer parameters", "of": {"nucleus": "197Au"}, "method": {"name": "r²SCAN+rVV10", "program": "dft", "known_error": "Those of linear gold(I) were 11 to 38% too small, and those of square-planar gold(III) up to 1.9 mm/s off, most of all where the measured one is near zero."}, "notes": ["Spin–orbit coupling is left out, which can move the gradients at and beside Au, Bi and Sb. In our tests it moved some heavy elements' by next to nothing, and Bi's in Bi₂Se₃ by over half.", "The line was fitted to shifts from −1.47 to +2.45 mm/s, so one outside that range may be further off."], "caution": "The crystal's structure or ground state is in some doubt; see the notes after the results.", "structure": {"origin_choice": 2, "cell": {"a": 4.908, "c": 11.358}, "sites": [["Ba", "2c", 0.25, 0.25, 0.2299], ["Au", "2a", 0.75, 0.25, 0], ["Au", "2c", 0.25, 0.25, 0.644], ["Bi", "2b", 0.75, 0.25, 0.5], ["Sb", "2c", 0.25, 0.25, 0.8785]], "relaxed_in": "r²SCAN+rVV10", "starting_structure": "a calculated one from the Open Quantum Materials Database"}, "values": {"sites": {"Au1": {"isomer_shift_mm_per_s": null, "quadrupole_splitting_mm_per_s": -0.7, "Vzz_1e21_V_per_m2": -6.6, "asymmetry": 0, "Vzz_axis": "along c"}, "Au2": {"isomer_shift_mm_per_s": null, "quadrupole_splitting_mm_per_s": -1.39, "Vzz_1e21_V_per_m2": -13.1, "asymmetry": 0, "Vzz_axis": "along c (towards a neighbouring Sb)"}}}, "ground_state": {"method": "r²SCAN+rVV10", "program": "dft", "energy_above_hull_meV_per_atom": 5, "magnetic_order": "none"}, "notes_on_the_results": {"notes": ["The parameters are for atoms at rest. Velocities are for the γ ray of 77.3 keV. The splitting has the sign of eQVzz, for the ground level's tabulated quadrupole moment Q of +547 mb (Stone, IAEA, INDC(NDS)-0833, 2021). A site's number counts its element's sites in the structure's order.", "At Au1 the isomer shift comes out as +2.06 mm/s.", "At Au2 the isomer shift comes out as +2.59 mm/s.", "By Löwdin's projections in the DFT code, Au1's d orbitals hold 9.70 electrons, and dxy + dx²−y² − (dxz + dyz)/2 − dz² is +0.01, with z along the axis of Vzz; Au2's d orbitals hold 9.68 electrons, and dxy + dx²−y² − (dxz + dyz)/2 − dz² is +0.02, with z along the axis of Vzz. These counts move charge from anions to cations, so they compare only between sites with like neighbours, and to about 0.03 electron. A positive imbalance makes Vzz more positive, but uneven p orbitals, which aren't counted, often outweigh it.", "The isomer shift is against a source in Pt, from the density at the nucleus by a straight line that is fitted to the measured shifts of 12 sites. It misses those by nearly a fifth of their range, so the shift isn't given as a value.", "The remaining notes are on the crystal's structure and ground state.", "The crystal lies 5 meV per atom above another structure of this formula, one from OQMD in space group P2_1/m."]}, "run_times": {"this_property": ["r²SCAN+rVV10 single point with electric field gradients (10 atoms, 1,440 k-points): 2.2 min on 4 vCPUs (Intel Xeon).", "r²SCAN+rVV10 single point with electric field gradients on a coarser k-mesh as a check (10 atoms, 648 k-points): 40 s on 4 vCPUs (Intel Xeon).", "r²SCAN+rVV10 single point (10 atoms, 294 k-points): 38 s on 4 vCPUs (AMD EPYC).", "Together these used 14 vCPU-minutes."]}}